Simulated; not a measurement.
{"formula": "In4Se3", "space_group": "Pnnm", "property": "point defect", "of": {"defect": "Cl on Se's site", "site": ["Se", "4g", 0.3432, 0.4241, 0]}, "method": {"name": "r²SCAN+rVV10 supercell at one k-point, searched from several starting structures in PBEsol, corrected for its size, and set against HSE06's band edges", "program": "VASP 6.6.1, with our DFT code for the band edges and the permittivity, and pydefect 0.10.1 for the correction", "known_error": "Twenty donors' levels were 0.15 eV from measured ones on average, but the seven deeper than 0.1 eV were 0.4 off and the worst 1.4; formation energies were 0.5 eV off for Schottky and Frenkel pairs, nearly all in halides, and a like calculation of neutral oxygen vacancies was 0.8 eV off."}, "notes": ["Only the nearest neighbours are listed, so longer bonds may be left out."], "caution": "Some of these results are doubtful; see the notes after them.", "values": {"host_band_gap_eV": 0.6, "stable_charges": [1, 0], "transition_levels": [{"charges": "+1/0", "above_valence_band_eV": 0.59, "below_conduction_band_eV": 0.0, "kind": "shallow donor"}], "formation_energy_with_fermi_level_at_valence_band_top_eV": {"+1": -0.18, "0": 0.41, "-1": 1.73}, "formation_energy_with_fermi_level_in_mid_gap_eV": 0.12, "growth_for_these_energies": {"favours_the_defect": "most", "chemical_potentials_from_elements_at_0_K_eV": {"Cl": -2.02, "Se": -1.31}, "in_equilibrium_with": ["the phases into which the crystal would decompose, in its place", "elemental In", "solid InSe from the Materials Project", "solid In₇Cl₉ from the Materials Project"]}}, "structure": {"cell": {"a": 12.369, "b": 15.302, "c": 4.099}, "sites": [["In", "4g", 0.0251, 0.1865, 0], ["In", "4g", 0.1048, 0.4253, 0], ["In", "4g", 0.1434, 0.0327, 0], ["In", "4g", 0.1607, 0.7099, 0], ["Se", "4g", 0.3432, 0.4241, 0], ["Se", "4g", 0.3484, 0.0957, 0], ["Se", "4g", 0.3609, 0.7704, 0]], "relaxed_in": "r²SCAN+rVV10", "starting_structure": "a calculated one from the Materials Project"}, "ground_state": {"method": "r²SCAN+rVV10", "program": "our DFT code", "energy_above_hull_meV_per_atom": 9, "magnetic_order": "none"}, "notes_on_the_results": {"notes": ["Charges from +1 to −1 were calculated, in a supercell of 84 atoms whose images lie 12.3 Å apart. There, at one mean-value k-point, away from Γ, VASP relaxed 14 defect structures with PBEsol, and then, with r²SCAN+rVV10, the best at each charge that the defect held. A relaxation stops, often at its first step in the second functional, once it is predicted to gain under 4 meV more in the first or 8 meV in the second, and that gain is counted. One that runs out of steps may have up to 50 meV left. The size correction (after Kumagai and Oba) uses a static permittivity of 22 to 31 by axis, from our DFT code's perturbation theory with r²SCAN. That functional gives this crystal a direct gap of only 0.44 eV, so the permittivity is a rough one, from a coarse k-mesh that avoids the points of high symmetry. Of three sites it is on the one that is lowest at a charge of +1, by 0.06 and 0.21 eV in PBEsol. Its other charges were started only there, and on another site its levels may differ.", "Aligned by the mean electrostatic potential, HSE06's valence-band top lies 0.11 eV below r²SCAN+rVV10's, and its conduction-band bottom 0.08 eV above r²SCAN+rVV10's, whose gap is 0.40 eV with the supercell's settings. Unless it is said below, a deep level stays put while those edges move, so its depth changes by that edge's shift.", "The level (+1/0) is shallow: no deeper state of its electron was found by a search that began in PBEsol, and a hydrogen-like model with a calculated band mass of 0.18 free-electron masses binds it by under 0.01 eV. No negative state was found to be stable in the gap (though the crossing (+1/−1) lies only 0.36 eV inside the conduction band).", "At a charge of +1, it has 3 In at 2.67 to 3.24 Å, where Se had 3 In at 2.64 to 2.95 Å, and lies 0.3 Å off the site.", "At a charge of −1 it or the atoms near it can rearrange, but the best such structure that was found misses being stable by 0.72 eV where it comes nearest: it has 7 In at 3.01 to 3.36 Å and 2 Se at 3.47 to 3.50 Å, where Se had 5 In at 2.64 to 3.48 Å, and lies 0.9 Å off the site.", "These energies put the crystal 9 meV per atom above its competing phases of other formulas, which is within the functional's error, so it is taken as level with them, which narrows the chemical potentials' range or fixes them.", "Cl₂ is taken as no richer than at 1000 K and 1 bar, and all else is at 0 K. With the Fermi level less than 0.18 eV above the valence-band top its energy is below zero, so it would form until it had pushed the Fermi level back.", "The remaining notes are on the crystal's structure and ground state.", "In r²SCAN+rVV10, a gap as narrow as this crystal's is often half the real one, or less."]}, "run_times": {"this_property": ["Our DFT code, r²SCAN single point (28 atoms, 12 k-points): 23 s on 4 vCPUs (AMD EPYC).", "Our DFT code, r²SCAN single point (28 atoms, 60 k-points): 19 s on 16 vCPUs (AMD EPYC).", "Our DFT code, r²SCAN single point with band energies, 4 runs (28 atoms, 32 k-points): from 16 s (bands at 7 k-points) to 42 s (bands at 70 k-points) on 16 vCPUs (AMD EPYC), summing to 95 s.", "Our DFT code, r²SCAN single point with band energies (28 atoms, 24 k-points, bands at 4 k-points): 49 s on 4 vCPUs (Intel Xeon Platinum 8488C).", "Our DFT code, HSE06 single point with band energies (28 atoms, 12 k-points, bands at 3 k-points): 3.5 min on 32 vCPUs (Intel Xeon).", "Our DFT code, r²SCAN DFPT permittivity and Born charges with their ground state (28 atoms, 12 k-points): 12 min on 16 vCPUs (AMD EPYC).", "Our DFT code, r²SCAN DFPT Γ-point phonons with their ground state (28 atoms, 12 k-points): 4.1 min on one H100 GPU.", "pydefect, finite-size charge corrections, 13 runs: 2 to 3 s each on 4 vCPUs, summing to 30 s.", "Its runs, timed or not, include those on the perfect crystal, and any on an element, but not those behind its hull of competing phases."]}}